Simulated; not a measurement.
{"formula": "FeV3(PO4)6", "space_group": "R3", "property": "relaxed structure and formation energy", "method": {"name": "r²SCAN+U (U = 2.5 eV on Fe and 1 eV on V)", "program": "dft", "known_error": "On oxides and halides with a U in our tests, it missed measured formation enthalpies by 0.03 eV per atom and volumes by 1% on average. Its competing phases and elements may have used any of our builds. Put on one zero, their energies agreed within 0.13 meV per atom in nine of ten, but about one magnetic run in fifty ended in another state."}, "notes": ["The hull is built from a list of measured and predicted phases of these elements, in the same method. Most of those were relaxed by a learned potential and then loosely by DFT, which in a few left the potential's cell as it was.", "The energies of the metals with a U, and of O₂, F₂ and Cl₂, each have a shift that is fitted to measured formation enthalpies.", "A label such as V1 counts that element's sites, in the structure's order.", "The formation energy is relative to Fe's fitted energy, V's fitted energy, black P (measured enthalpies usually start from red P or else from white P, which lies higher) and O₂'s fitted energy.", "Our list of phases has no other structure of this formula, so none was compared.", "The relaxed crystal is itself among the listed phases, one from the Materials Project.", "In our tests on oxides, the gap in r²SCAN with a U missed measured ones by 0.5 eV on average, and was about as often too wide as too narrow.", "r²SCAN+U can choose the wrong magnetic order, or give one to a crystal that really has none."], "caution": "Some of these results are doubtful; see the notes after them.", "values": {"formation_energy_eV_per_atom": -2.323, "energy_above_hull_meV_per_atom": 38, "band_gap_eV": 1.53, "gap_is_direct": false, "least_direct_gap_eV": 1.56, "density_g_per_cm3": 3.01, "volume_Å3_per_atom": 12.63, "magnetic_order": "ferromagnetic", "kind_of_order_is_decided_in_this_method": false, "net_moment_μB_per_formula_unit": 5.0, "dimensions_of_bonding": 3, "is_polar": true, "nearest_neighbours_Å": {"P–O": 1.5, "V–O": 1.81, "Fe–O": 1.98}, "neighbours": {"Fe": "6 O (3 at 1.98 and 3 at 2.00 Å) [FeO₆ octahedron]", "V1, V2 and V3": "6 O at 1.81 to 1.91 Å [VO₆ octahedron]", "P1 and P2": "4 O at 1.50 to 1.56 Å", "O1, O2, O4, O5, O7 and O8": "1 P at 1.53 to 1.56 Å and 1 V at 1.81 to 1.91 Å (P–O–V 145 to 157°)", "O3 and O6": "1 P at 1.50 Å and 1 Fe at 1.98 to 2.00 Å (P–O–Fe 142 to 144°)"}, "lowest_mixture_of_other_formulas": [{"formula": "VO(PO4)", "space_group": "P4/n", "share_of_atoms": 0.618, "formation_energy_eV_per_atom": -2.397, "structure_is_from": "the Materials Project"}, {"formula": "FeP3O9", "space_group": "Cc", "share_of_atoms": 0.382, "formation_energy_eV_per_atom": -2.302, "structure_is_from": "the Materials Project"}], "energy_above_that_mixture_meV_per_atom": 38}, "structure": {"cell": {"a": 8.319, "c": 21.495}, "sites": [["Fe", "3a", 0, 0, 0.0007], ["V", "3a", 0, 0, 0.2222], ["V", "3a", 0, 0, 0.4995], ["V", "3a", 0, 0, 0.7186], ["P", "9b", 0.0499, 0.3868, 0.7762], ["P", "9b", 0.0594, 0.6726, 0.2771], ["O", "9b", -0.0186, 0.8115, 0.5503], ["O", "9b", 0.0638, 0.209, 0.7649], ["O", "9b", 0.07, 0.2199, 0.0554], ["O", "9b", 0.0043, 0.8246, 0.2707], ["O", "9b", 0.1419, 0.4927, 0.1194], ["O", "9b", 0.1828, 0.7419, 0.6169], ["O", "9b", 0.1561, 0.4745, 0.8365], ["O", "9b", 0.1937, 0.7334, 0.3327]], "relaxed_in": "r²SCAN+U (U = 2.5 eV on Fe and 1 eV on V)", "before_relaxation": {"source": "a calculated one from the Materials Project", "space_group": "R3", "cell": {"a": 8.541, "c": 21.697}, "sites": [["Fe", "3a", 0, 0, 0], ["V", "3a", 0, 0, 0.2204], ["V", "3a", 0, 0, 0.5001], ["V", "3a", 0, 0, 0.7194], ["P", "9b", 0.0507, 0.3839, 0.7762], ["P", "9b", 0.0521, 0.6668, 0.2758], ["O", "9b", 0.0178, 0.831, 0.5514], ["O", "9b", 0.0271, 0.1911, 0.7687], ["O", "9b", 0.035, 0.2082, 0.0517], ["O", "9b", 0.036, 0.841, 0.2677], ["O", "9b", 0.1635, 0.4765, 0.1196], ["O", "9b", 0.1631, 0.6964, 0.6132], ["O", "9b", 0.1667, 0.4693, 0.8342], ["O", "9b", 0.1701, 0.6997, 0.3339]]}}, "notes_on_the_results": {"notes": ["DFT reaches this structure both by itself and after a learned potential has taken the relaxation's first steps. No distortion of lower symmetry was looked for, except any that an order of spins or orbitals brings, so the crystal may be unstable against one.", "Another state ties with parallel spins, which are shown by convention.", "Through its 6 O, Fe shares corners with 6 P. Through its 6 O, each V shares corners with 6 P. Through its 4 O, each P shares corners with 1 Fe and 3 V.", "The magnetic order is undecided, since the lowest states are too close to rank with confidence. The spins lie 8.3 Å or more apart and hardly couple, so they would be paramagnetic at all but the lowest temperatures.", "The gap depends on the order: in r²SCAN+U and on the same k-points, another state, with opposed spins and no net moment, has a gap that is 0.06 eV wider.", "Occupations of the d shells' natural orbitals, out of 1 for each spin, with U = 2.5 eV on Fe and 1 eV on V: Fe, majority 0.99 × 5 and minority 0.21 × 2, 0.09, 0.08 × 2; V1, 0.34 × 2, 0.28 × 3 in both spins; V2, majority 0.34 × 2, 0.29 × 3 and minority 0.34 × 2, 0.28, 0.27 × 2; V3, 0.35 × 2, 0.29, 0.27 × 2 in both spins.", "The band gap is indirect, from a point near k = (0, 0, 0.72) to the zone-boundary point k = (0, 0, 1.5). At their nearest, the two edges' k-points lie 0.23 Å⁻¹ apart. Both edges of the gap belong to the majority spin. The least direct gap within one spin lies at a point near k = (0.27, −0.18, 0.62). Here k is in the reciprocal axes of the conventional cell."]}, "run_times": {"relaxation_and_ground_state": ["The learned potential PET-OMat, first guess at the structure, which DFT may not use (34 atoms): 19 s on 4 vCPUs (AMD EPYC).", "r²SCAN+U single point, 10 runs (spin-polarised): from 12 s (34 atoms, 3×3×3 k-mesh, light settings) to 42 s (68 atoms, 49 k-points) on 16 vCPUs (AMD EPYC), summing to 3.9 min.", "r²SCAN+U single point (34 atoms, 3×3×3 k-mesh, light settings): 19 s on 4 vCPUs (AMD EPYC).", "r²SCAN+U relaxation, 2 runs (34 atoms, spin-polarised, 8 steps): 24 s (16 k-points) and 36 s (3×3×3 k-mesh) on 16 vCPUs (AMD EPYC).", "r²SCAN+U single point with band energies, 3 runs (34 atoms, 98 k-points, spin-polarised): from 49 s (bands at 34 k-points) to 64 s (bands at 30 k-points) on 16 vCPUs (AMD EPYC), summing to 2.9 min.", "Together these used 2.1 vCPU-hours."]}}